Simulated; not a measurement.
{"material": "amorphous SiO₂/largely crystalline HfO₂ with an oxide layer of 50% Al and 50% Na", "family": "dipole layers between amorphous silica and largely crystalline hafnia", "design": {"dopant": "Na", "codopant": "Al", "share": 50}, "added_cations_1e14_per_cm2": {"Al": 3.63, "Na": 3.63}, "method": "Learned potentials made this structure. NEP89 quenched the two films, and PET-MAD relaxed them, and then, with every mass set to 25 u, melted the middle of the stack at 5000 K, held it at 3200 K for 4.5 ps, cooled it to 1400 K in 9 ps and then to 100 K, and relaxed it. r²SCAN at 500 eV (PAW, Γ point, dipole correction) then relaxed it for up to 12 steps, towards 0.12 eV/Å. Atoms tagged 0 stayed where the potentials put them, and those tagged 2 moved as one body. The undoped stacks' and crystalline oxides' values were calculated beforehand in the DFT code, with the same PAW files. A threshold shift is the vacuum step of a blank, which is the same stack with a layer of HfO₂, less this stack's.", "check_against_measurements": "This method missed its check: for six elements, differences between mean shifts were 0.32 V off, where 0.25 was allowed and predicting no change gives 0.44. That supports a large change's direction, and not its size. The other quantities are unchecked. Measured with Al alone, in other stacks: +40 mV for each 10¹⁴/cm² (Suarez-Segovia et al., IEEE Electron Device Letters), and +0.12 V for 0.56 nm of its oxide (Zheng et al., IEEE Transactions on Electron Devices, 2022). No measured shift was compared for Na.", "limits": "There is no silicon channel, gate metal or fixed charge, and the layer was put at the interface by hand. The potentials have no explicit long-range electrostatics. PET-MAD's energies favour large dipoles more than r²SCAN's do, so it probably exaggerates differences between layers. The slab's free faces can set its gap. The melt's height is fixed by an assumed volume for each oxide, which the added thickness mostly repeats.", "note": "This is one small glass. Its step scatters from glass to glass by 0.6 to 1.2 V, depending on the layer, so only the mean of many is a prediction. A state's shares are as the DFT code divides it among the atoms, and another division would give other shares.", "zero_of_the_shifts": "The blank only adds HfO₂ to HfO₂, which should shift nothing, yet its vacuum step lies 0.26 ± 0.05 V from that of the stack with no layer, for an unknown cause. So the zero of these shifts is unsure by about that much, and those from the blank were mostly more negative than the measured ones.", "threshold_shift_of_all_cells_V": {"mean": -0.811, "standard_error": 0.077, "cells": 125, "mean_from_the_stack_with_no_layer": -0.545}, "r2SCAN": {"vacuum_step_hafnia_less_silica_eV": -0.512, "slab_gap_eV": 4.493, "highest_filled_state_shares": {"O": 0.95, "Si": 0.01, "Hf": 0.03, "Al": 0.0, "Na": 0.0}, "lowest_empty_state_shares": {"O": 0.39, "Si": 0.0, "Hf": 0.61, "Al": 0.0, "Na": 0.0}, "threshold_shift_V": -1.343, "largest_force_left_eV_per_angstrom": 0.41, "dopants": {"Al": {"effective_coordination_number": 3.96, "oxygen_bond_angstrom": 1.76, "share_of_its_oxygens_on_Si": 0.6, "share_of_its_oxygens_on_Hf": 0.4}, "Na": {"effective_coordination_number": 4.68, "oxygen_bond_angstrom": 2.411, "share_of_its_oxygens_on_Si": 0.57, "share_of_its_oxygens_on_Hf": 0.52}}, "Si_O_Si_bridges": 42, "oxygens_on_one_Si": 13, "O_O_bonds": 0}, "structure_from_the_learned_potentials": {"cell_angstrom": [10.5, 10.5, 28.0], "elements": "O O O O O O O O O O Si O O Si O Si O Si Si Si O O Si O Si Si O O O O O O O O O Si Si Si Si O O O O Si Si Si Si O O O O O O Si O Si Si Si O Si Si O O O Si O O O O O O O Hf O O Hf O O O Hf Hf O Hf O Hf Hf Hf Hf O Hf O O Hf O O O Hf Hf Hf O O O O O O O O O O O O Hf Hf O Hf Hf O O O Hf O O Hf O O O O O Hf O O O O O O Hf O O Hf O O O O Hf O O Al O Al O Al Na O O Na O Na Al Na O", "tags": "0000001010011001100101110011100000010111111100110101001010111010101111111112112222111122112121221122222111122212112212111111212121221221221122221111111111111111", "positions_angstrom": [[5.554, 1.892, 6.159], [6.562, 4.452, 5.65], [10.26, 9.547, 7.596], [0.335, 1.472, 8.715], [4.855, 10.169, 7.523], [3.696, 0.195, 5.182], [9.508, 3.644, 11.738], [0.95, 10.071, 5.269], [1.108, 8.409, 12.494], [6.982, 8.707, 7.624], [5.445, 3.518, 6.453], [3.509, 7.567, 13.518], [7.405, 10.092, 11.946], [2.313, 3.588, 6.086], [0.058, 5.784, 7.862], [4.274, 6.49, 9.551], [0.995, 2.232, 11.484], [0.138, 5.9, 6.247], [1.889, 1.726, 8.318], [4.64, 7.804, 12.403], [4.656, 7.613, 8.428], [2.739, 5.934, 9.097], [3.962, 4.891, 16.009], [7.612, 3.672, 9.83], [2.177, 0.62, 5.643], [10.296, 10.442, 8.925], [6.025, 2.916, 14.083], [2.298, 0.176, 11.923], [10.037, 10.454, 12.124], [8.821, 9.131, 5.566], [3.919, 3.954, 5.995], [5.776, 3.847, 8.043], [0.394, 7.495, 5.897], [2.238, 0.575, 7.251], [6.264, 9.827, 5.383], [5.895, 10.228, 11.354], [7.304, 8.705, 6.011], [2.493, 1.664, 11.302], [1.072, 5.722, 9.224], [7.014, 4.361, 12.29], [8.872, 0.024, 9.714], [5.64, 5.537, 9.656], [4.125, 7.12, 11.016], [0.593, 3.783, 11.322], [7.601, 5.665, 6.093], [6.919, 4.729, 8.847], [8.8, 9.857, 11.216], [4.754, 9.44, 12.176], [7.612, 5.646, 7.715], [1.465, 4.665, 12.297], [9.173, 5.46, 5.646], [9.024, 8.29, 11.047], [2.057, 3.175, 7.634], [10.387, 9.056, 6.053], [0.824, 9.706, 10.001], [5.102, 0.3, 6.039], [6.888, 4.294, 13.931], [5.566, 8.991, 8.389], [0.802, 4.214, 9.783], [0.983, 9.746, 11.646], [8.179, 4.38, 11.208], [7.103, 7.134, 5.556], [6.132, 7.452, 12.856], [1.957, 2.213, 5.22], [9.603, 6.833, 11.326], [1.336, 4.87, 5.736], [5.627, 1.298, 11.53], [8.517, 5.829, 10.589], [3.548, 2.607, 12.041], [0.45, 6.684, 10.379], [2.829, 1.666, 9.667], [5.858, 9.629, 9.839], [4.839, 2.076, 16.033], [10.12, 1.838, 16.99], [5.574, 8.334, 15.555], [1.308, 7.145, 21.285], [8.418, 4.213, 14.54], [10.069, 7.262, 17.142], [8.307, 5.779, 22.761], [10.058, 4.48, 22.39], [4.81, 1.896, 21.288], [4.81, 5.776, 22.757], [9.556, 5.9, 14.874], [8.263, 1.643, 19.198], [0.965, 3.273, 16.824], [8.118, 8.017, 17.412], [6.556, 9.728, 22.387], [6.56, 4.483, 22.388], [8.222, 4.499, 18.604], [6.69, 0.482, 18.621], [6.556, 8.256, 20.995], [1.095, 4.374, 18.714], [1.307, 1.894, 21.289], [1.536, 6.906, 18.964], [1.306, 8.585, 22.81], [8.306, 0.527, 22.765], [4.953, 7.911, 17.383], [10.021, 0.721, 18.604], [10.056, 9.73, 22.388], [3.059, 3.005, 21.004], [10.058, 3.006, 21.002], [8.305, 8.585, 22.807], [4.811, 3.336, 22.814], [3.368, 9.108, 17.783], [2.827, 4.128, 16.943], [4.726, 6.811, 19.183], [4.694, 4.222, 19.029], [4.804, 0.526, 22.76], [10.058, 8.256, 20.998], [3.058, 8.257, 20.998], [5.274, 4.031, 16.441], [8.307, 7.144, 21.283], [3.02, 5.287, 18.756], [0.995, 9.84, 18.25], [4.807, 7.144, 21.283], [3.059, 4.48, 22.39], [1.351, 1.684, 19.163], [1.308, 5.775, 22.758], [6.588, 6.568, 17.325], [6.363, 5.243, 18.809], [3.685, 6.324, 16.809], [1.052, 3.324, 14.838], [1.451, 8.209, 17.325], [6.44, 1.324, 16.834], [8.309, 3.337, 22.815], [8.447, 7.077, 19.159], [10.055, 5.727, 20.802], [8.671, 9.896, 17.872], [8.308, 1.893, 21.29], [4.813, 1.169, 19.112], [1.307, 3.334, 22.818], [3.05, 0.478, 20.804], [3.127, 1.469, 16.919], [3.058, 5.729, 20.804], [10.053, 0.478, 20.805], [2.927, 0.482, 18.605], [4.807, 8.584, 22.811], [6.555, 0.478, 20.804], [9.936, 5.584, 18.578], [6.362, 9.06, 18.225], [1.305, 0.525, 22.762], [6.559, 5.728, 20.8], [6.56, 3.007, 21.001], [3.056, 9.731, 22.388], [1.734, 8.585, 15.417], [10.083, 4.759, 16.619], [1.876, 4.601, 13.972], [4.339, 1.142, 14.378], [4.918, 2.005, 12.996], [6.199, 5.547, 14.606], [6.522, 7.255, 14.545], [10.013, 2.056, 13.588], [9.541, 6.379, 12.876], [8.203, 7.367, 15.288], [3.779, 9.596, 14.642], [1.09, 6.138, 14.525], [4.947, 2.862, 10.016], [1.815, 7.667, 13.923], [8.155, 3.073, 16.765], [3.532, 4.704, 14.489]]}, "structure_after_r2SCAN": {"cell_angstrom": [10.5, 10.5, 28.0], "elements": "O O O O O O O O O O Si O O Si O Si O Si Si Si O O Si O Si Si O O O O O O O O O Si Si Si Si O O O O Si Si Si Si O O O O O O Si O Si Si Si O Si Si O O O Si O O O O O O O Hf O O Hf O O O Hf Hf O Hf O Hf Hf Hf Hf O Hf O O Hf O O O Hf Hf Hf O O O O O O O O O O O O Hf Hf O Hf Hf O O O Hf O O Hf O O O O O Hf O O O O O O Hf O O Hf O O O O Hf O O Al O Al O Al Na O O Na O Na Al Na O", "tags": "0000001010011001100101110011100000010111111100110101001010111010101111111112112222111122112121221122222111122212112212111111212121221221221122221111111111111111", "positions_angstrom": [[5.554, 1.892, 6.159], [6.562, 4.452, 5.65], [10.26, 9.547, 7.596], [0.335, 1.472, 8.715], [4.855, 10.169, 7.523], [3.696, 0.195, 5.182], [9.511, 3.593, 11.712], [0.95, 10.071, 5.269], [1.242, 8.252, 12.303], [6.982, 8.707, 7.624], [5.445, 3.518, 6.453], [3.616, 7.388, 13.465], [7.436, 10.012, 11.945], [2.313, 3.588, 6.086], [0.058, 5.784, 7.862], [4.27, 6.451, 9.496], [0.981, 2.142, 11.408], [0.138, 5.9, 6.247], [1.889, 1.726, 8.318], [4.69, 7.677, 12.316], [4.656, 7.613, 8.428], [2.774, 5.842, 9.012], [4.505, 4.756, 15.48], [7.605, 3.664, 9.827], [2.177, 0.62, 5.643], [10.296, 10.442, 8.925], [6.201, 2.837, 13.838], [2.323, 0.108, 11.894], [10.099, 10.288, 12.118], [8.821, 9.131, 5.566], [3.919, 3.954, 5.995], [5.776, 3.847, 8.043], [0.394, 7.495, 5.897], [2.238, 0.575, 7.251], [6.264, 9.827, 5.383], [5.911, 10.164, 11.382], [7.304, 8.705, 6.011], [2.5, 1.6, 11.278], [1.105, 5.663, 9.176], [7.053, 4.59, 12.208], [8.894, 0.034, 9.741], [5.662, 5.547, 9.645], [4.064, 7.087, 10.944], [0.584, 3.698, 11.254], [7.601, 5.665, 6.093], [6.919, 4.729, 8.847], [8.825, 9.782, 11.202], [4.811, 9.322, 12.215], [7.612, 5.646, 7.715], [1.528, 4.595, 12.138], [9.173, 5.46, 5.646], [9.046, 8.23, 10.921], [2.057, 3.175, 7.634], [10.387, 9.056, 6.053], [0.866, 9.691, 9.936], [5.102, 0.3, 6.039], [6.874, 4.267, 13.801], [5.566, 8.991, 8.389], [0.76, 4.166, 9.717], [1.048, 9.638, 11.567], [8.237, 4.406, 11.163], [7.103, 7.134, 5.556], [6.197, 7.253, 12.661], [1.957, 2.213, 5.22], [9.718, 6.812, 11.232], [1.336, 4.87, 5.736], [5.575, 1.204, 11.618], [8.664, 5.791, 10.471], [3.525, 2.526, 12.063], [0.561, 6.688, 10.297], [2.851, 1.641, 9.647], [5.86, 9.605, 9.85], [4.677, 1.966, 16.355], [10.25, 1.528, 16.528], [5.608, 8.259, 15.319], [1.344, 6.782, 20.859], [8.341, 4.356, 14.477], [10.091, 6.911, 16.634], [8.344, 5.417, 22.335], [10.094, 4.117, 21.964], [4.846, 1.533, 20.862], [4.846, 5.414, 22.331], [9.716, 5.812, 14.755], [8.323, 1.361, 18.79], [1.294, 2.814, 16.478], [8.133, 7.746, 17.082], [6.592, 9.366, 21.961], [6.597, 4.121, 21.962], [8.326, 4.19, 18.184], [6.786, 0.181, 18.176], [6.592, 7.894, 20.569], [1.33, 3.991, 18.251], [1.343, 1.532, 20.863], [1.508, 6.525, 18.543], [1.343, 8.222, 22.384], [8.342, 0.164, 22.338], [4.981, 7.65, 17.089], [10.028, 0.457, 18.16], [10.092, 9.368, 21.962], [3.095, 2.643, 20.578], [10.094, 2.644, 20.576], [8.341, 8.223, 22.381], [4.847, 2.974, 22.388], [3.336, 8.762, 17.442], [3.296, 3.701, 16.462], [4.749, 6.423, 18.776], [4.762, 3.801, 18.745], [4.84, 0.164, 22.334], [10.094, 7.893, 20.572], [3.094, 7.895, 20.572], [5.684, 3.855, 16.323], [8.343, 6.782, 20.857], [3.191, 4.922, 18.303], [0.935, 9.481, 17.912], [4.843, 6.782, 20.857], [3.095, 4.117, 21.964], [1.313, 1.343, 18.806], [1.345, 5.413, 22.332], [6.634, 6.328, 17.0], [6.442, 4.823, 18.311], [3.86, 6.018, 16.388], [1.327, 2.985, 14.518], [1.444, 7.89, 16.972], [6.527, 1.167, 16.536], [8.345, 2.974, 22.388], [8.617, 6.758, 18.738], [10.091, 5.365, 20.376], [8.645, 9.668, 17.4], [8.344, 1.531, 20.864], [4.761, 0.86, 18.444], [1.343, 2.971, 22.391], [3.086, 0.116, 20.377], [2.729, 1.2, 16.678], [3.094, 5.366, 20.378], [10.09, 0.115, 20.378], [2.819, 0.064, 18.282], [4.844, 8.222, 22.385], [6.591, 0.116, 20.378], [10.086, 5.221, 18.139], [6.407, 8.737, 17.969], [1.341, 0.163, 22.336], [6.596, 5.366, 20.374], [6.597, 2.644, 20.574], [3.092, 9.369, 21.962], [1.676, 8.479, 15.12], [10.31, 4.416, 16.262], [2.06, 4.385, 13.771], [4.297, 1.242, 14.567], [4.872, 1.969, 13.095], [5.91, 5.438, 14.53], [6.524, 7.145, 14.358], [10.353, 1.565, 13.608], [9.708, 6.354, 12.771], [8.181, 7.206, 15.008], [3.777, 9.586, 14.461], [1.3, 5.911, 14.404], [5.021, 2.827, 10.099], [1.904, 7.456, 13.719], [8.272, 2.807, 16.294], [3.763, 4.381, 14.095]]}, "run_times": ["melt and quench of 2 cells with the learned potential PET-MAD, 64 runs (160 atoms): 2,497 to 6,176 s each on 4 vCPUs (AMD EPYC, Intel Xeon).", "r²SCAN relaxation, 125 runs (160 atoms): 102 to 936 s each on 16 vCPUs (AMD EPYC, Intel Xeon).", "HSE06 single point, 4 runs (160 atoms): 386 to 855 s each on 16 vCPUs (AMD EPYC, Intel Xeon)."]}